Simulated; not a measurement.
{"formula": "Ca2AlNbO6", "space_group": "P2_1/c", "property": "the electronic and static permittivities, Born charges and optical vibrations at Γ", "method": {"name": "the dielectric response, starting from the crystal as relaxed in HSE06+D3", "program": "our DFT code", "run_in": "HSE06+D3", "by_quantity": ["birefringence: HSE06+D3, of the electrons alone, at long wavelengths; in size", "refractive index: HSE06+D3, of the electrons alone, at long wavelengths"], "in_general": "Perturbation theory gives the electronic permittivity and, except in most magnets, the Born charges. Where it can't take the ground state's functional, another stands in. Harmonic vibrations give the ions' part. Against measurements, r²SCAN's electronic permittivity was typically 5% off (HSE06's 2%), at worst 31% high or 66% low, and the top frequency 3%. Across 120 crystals, r²SCAN's static permittivity was typically 4% off below 20, and 21% above. Our DFT code gives the electrons' response and force constants. A repeat uses VASP. Our own scripts take slopes where runs give only forces or Berry phases, impose symmetry and sum rules, find the modes, and apply Gonze and Lee's formulas.", "caveats": ["Our DFT code calculated the response to a field and the vibrations at Γ by perturbation theory in HSE06+D3, for the relaxed crystal. The force constants come from a coarser k-mesh than usual, and are corrected by the change that r²SCAN shows between the two. The field's k-mesh was a little too coarse. So the response is corrected by two thirds of the change that r²SCAN shows from that mesh to a converged one, since HSE06's electronic permittivity changed by about that share in our tests."]}, "structure": {"cell": {"a": 5.307, "b": 5.372, "c": 9.206, "beta": 125.07}, "sites": [["Ca", "4e", 0.2413, 0.0368, 0.749], ["Al", "2a", 0, 0, 0], ["Nb", "2d", 0.5, 0, 0.5], ["O", "4e", 0.1696, 0.2164, 0.4625], ["O", "4e", 0.2458, 0.7082, 0.462], ["O", "4e", 0.3177, 0.0162, 0.2452]], "relaxed_in": "HSE06+D3", "starting_structure": "a calculated one from the Open Quantum Materials Database"}, "values": {"electronic_permittivity": 4.0, "static_permittivity": 21.5, "refractive_index": 1.999, "birefringence": 0.013, "lowest_optical_vibration_at_Γ_in_cm⁻¹": 129, "highest_vibration_at_Γ_without_the_longitudinal_shift_in_cm⁻¹": 870, "highest_vibration_at_Γ_with_the_longitudinal_shift_in_cm⁻¹": 870}, "notes_on_the_results": {"notes": ["Our DFT code calculated the response to a field and the vibrations at Γ by perturbation theory in HSE06+D3, for the relaxed crystal. The force constants come from a coarser k-mesh than usual, and are corrected by the change that r²SCAN shows between the two. The field's k-mesh was a little too coarse. So the response is corrected by two thirds of the change that r²SCAN shows from that mesh to a converged one, since HSE06's electronic permittivity changed by about that share in our tests. Uncorrected, its mean is 3.95.", "Electronic permittivity ε∞, with the ions held: 3.99 along b, and from 3.97 to 4.02 in the plane of a and c, with a mean of 4.00. Well below the gap and above the vibrations, the mean gives a refractive index of 1.999, and the birefringence is 0.013.", "Born charges in e, as means over directions: Ca +2.45, Al +3.88, Nb +6.26, O1 −2.50 (principal values −3.78, −1.86 and −1.85), O2 −2.51 (principal values −3.86, −1.86 and −1.81), O3 −2.51 (principal values −3.82, −1.93 and −1.77).", "Static permittivity, with the ions free and the cell held: 22.0 along b, and from 20.5 to 22.1 in the plane of a and c, with a mean of 21.5. Of the 17.5 that the ions add to the mean, 2.08 comes from the vibration at 308 cm⁻¹ (kinetic energy 51% O and 38% Nb), 1.64 from that at 323 cm⁻¹ (44% O, 37% Nb and 11% Ca) and 1.56 from that at 186 cm⁻¹ (47% O, 37% Ca and 10% Al). The lowest vibration that adds 0.1 or more is at 134 cm⁻¹ (47% Nb and 44% Ca), and adds 0.14. The polar vibrations' mean frequency, weighted by what each adds and taken over inverse squares, is 263 cm⁻¹.", "Optical vibrations at Γ, without the longitudinal shift, run from 129 to 870 cm⁻¹, and number 57. The lowest one's kinetic energy is 47% Nb, 34% Ca and 16% O, and the highest one's 100% O. With the field that a long polar wave brings, the polar vibrations reach 834 cm⁻¹ at most, so the highest frequency is still the 870 of one that isn't polar."]}, "run_times": {"this_calculation": ["Our DFT code, HSE06+D3 DFPT Γ-point phonons with their ground state (20 atoms, 24 k-points): 25 min on 16 vCPUs (Intel Xeon).", "Our DFT code, r²SCAN DFPT Γ-point phonons with their ground state, 2 runs (20 atoms): 3.7 min (24 k-points) and 4.2 min (48 k-points) on 16 vCPUs.", "Our DFT code, HSE06 single point (20 atoms, 12 k-points): 21 s on 16 vCPUs (Intel Xeon).", "Our DFT code, HSE06 DFPT permittivity and Born charges with their ground state (20 atoms, 12 k-points): 7.1 min on 16 vCPUs (AMD EPYC).", "Our DFT code, r²SCAN DFPT permittivity and Born charges with their ground state, 2 runs (20 atoms): 17 s (12 k-points) and 3.2 min (48 k-points, 288-point k-mesh for the field's response in a reduced basis) on 16 vCPUs.", "Together these used 12 vCPU-hours."]}}